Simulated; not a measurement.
{"formula": "GaNbF6", "space_group": "R-3", "property": "Seebeck coefficient against doping and temperature", "of": {"carriers": "holes"}, "method": {"name": "Boltzmann equation at a constant relaxation time, on HSE06's bands with spin–orbit coupling, as our own script fitted them to its levels and r²SCAN's", "program": "The DFT code and BoltzTraP2 26.3.1", "known_error": "In our only tests with gaps over 1 eV in r²SCAN, on three oxides and TiCoSb, whose gaps reach 2.2 eV, it fell short of all 14 measured coefficients, typically by a third."}, "notes": ["BoltzTraP2 interpolated the bands from 142 k-points that symmetry leaves distinct, and misses further points near the edges by about 1 meV.", "Each mass is that of one parabolic band with as many holes and the same conductivity or Seebeck coefficient.", "The values without an axis are for grains of all orientations side by side.", "While one sign of carrier conducts, the coefficient depends on how the relaxation time changes with energy, and not on its length. The second set of values has scattering in proportion to the density of states, which in doped crystals missed measurements by more, nearly always falling short, and sometimes had the wrong sign.", "Doping only moves the Fermi level in the static crystal's bands, which is crude at 10²¹ per cm³. Phonon drag and polarons are left out, and whether the crystal can be so doped or so heated isn't calculated.", "The remaining notes are on the crystal's structure and ground state.", "The gap of a halide in r²SCAN is typically 25 to 35% too narrow, by our tests."], "caution": "Some of these results are doubtful; see the notes after them.", "values": {"net_doping_per_cm3": [1e+18, 1e+19, 1e+20, 1e+21], "seebeck_coefficient_microvolt_per_K": {"300 K": [661, 464, 271, 112], "600 K": [755, 556, 359, 170], "900 K": [789, 590, 392, 195]}, "seebeck_coefficient_with_scattering_by_density_of_states_microvolt_per_K": {"300 K": [584, 386, 197, 48], "600 K": [686, 488, 292, 112], "900 K": [740, 541, 344, 153]}, "seebeck_coefficient_by_axis_microvolt_per_K": {"a": {"300 K": [662, 464, 272, 112], "600 K": [755, 557, 360, 171], "900 K": [789, 591, 393, 195]}, "c": {"300 K": [661, 463, 270, 111], "600 K": [754, 555, 358, 169], "900 K": [788, 590, 391, 194]}}, "conductivity_over_relaxation_time_1e18_per_ohm_m_s": {"300 K": [0.016, 0.16, 1.6, 13], "600 K": [0.012, 0.12, 1.2, 10], "900 K": [0.009, 0.09, 0.89, 8.1]}, "conductivity_over_relaxation_time_by_axis_1e18_per_ohm_m_s": {"a": {"300 K": [0.013, 0.13, 1.2, 11], "600 K": [0.0093, 0.093, 0.92, 8.1], "900 K": [0.007, 0.07, 0.7, 6.3]}, "c": {"300 K": [0.024, 0.24, 2.3, 19], "600 K": [0.017, 0.17, 1.7, 15], "900 K": [0.013, 0.13, 1.3, 12]}}, "fermi_level_below_the_valence_band_top_eV": {"300 K": [-0.13, -0.07, -0.01, 0.08], "600 K": [-0.33, -0.21, -0.09, 0.04], "900 K": [-0.56, -0.38, -0.2, -0.01]}, "conductivity_mass_in_electron_masses": {"300 K": [1.7, 1.7, 1.8, 2.1], "600 K": [2.4, 2.4, 2.4, 2.7], "900 K": [3.1, 3.1, 3.2, 3.5]}, "seebeck_mass_in_electron_masses": {"300 K": [3.7, 3.7, 3.8, 4.1], "600 K": [3.8, 3.8, 3.8, 3.7], "900 K": [3.3, 3.3, 3.3, 3.1]}, "highest_power_factor_over_relaxation_time_1e10_W_per_m_K2_s": {"300 K": 17, "600 K": 30, "900 K": 31}, "doping_at_that_power_factor_per_cm3": {"300 K": 6e+20, "600 K": 9e+20, "900 K": 1e+21}, "seebeck_coefficient_at_that_power_factor_microvolt_per_K": {"300 K": 141, "600 K": 179, "900 K": 195}, "gap_of_these_bands_eV": 4.23}, "structure": {"cell": {"a": 5.301, "c": 17.338}, "sites": [["Ga", "3a", 0, 0, 0], ["Nb", "3b", 0, 0, 0.5], ["F", "18f", -0.0034, 0.2902, 0.5643]], "relaxed_in": "r²SCAN", "starting_structure": "a calculated one, made by putting other elements into a structure from the Materials Project or the Crystallography Open Database and relaxing it with the learned potential PET-OMat"}, "ground_state": {"method": "r²SCAN", "program": "dft", "energy_above_hull_meV_per_atom": 74, "magnetic_order": "none"}, "notes_on_the_results": {"notes": ["The bands are r²SCAN's, corrected by a fit to HSE06's own levels at 46 k-points. Near the edges the fit misses a point that is left out of it by about 1 meV, on average.", "The bands have a gap of 4.23 eV, against a gap of 3.47 eV in r²SCAN with spin–orbit coupling.", "Within 0.3 eV of their top, the valence bands have maxima at the zone-boundary point k = (0.5, 0, 0.5) (3 valleys) and at the zone-boundary point k = (0, 0, 1.5) (one valley, 0.04 eV lower). Here k is in the reciprocal axes of the conventional cell. Valleys with a barrier of under 15 meV between them count as one.", "The highest power factor is sought among the dopings of 10¹⁷ to 10²¹ per cm³ that give the coefficient the carriers' own sign, and leave the Fermi level within 0.5 eV of the gap. At 900 K it is still rising at one of those limits."]}, "run_times": {"this_property": ["r²SCAN+SOC single point with band energies, 2 runs (8 atoms, 81 k-points): 9 s (bands at 56 k-points) and 11 s (bands at 110 k-points) on 16 vCPUs (AMD EPYC).", "r²SCAN+SOC single point with band energies (8 atoms, 81 k-points, bands at 10 k-points): 12 s on 4 vCPUs (AMD EPYC).", "Gaussian-process model of a hybrid's correction to the bands, 3 runs: 1 to 2 s each on 4 vCPUs (Intel Xeon), summing to 4 s.", "HSE06+SOC single point with band energies, 2 runs (8 atoms, 50 k-points, light settings): 62 s (bands at 20 k-points) and 64 s (bands at 16 k-points) on 16 vCPUs (AMD EPYC).", "BoltzTraP2, band interpolation and Boltzmann transport (8 atoms, 4 bands, 142 irreducible k-points): 4 s on 4 vCPUs (Intel Xeon).", "BoltzTraP2, band interpolation and search for valleys (8 atoms, 4 bands, 142 irreducible k-points): 2 s on 4 vCPUs (Intel Xeon).", "Together these used 40 vCPU-minutes."]}}